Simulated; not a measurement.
{"formula": "Cs2Ni3S4", "space_group": "P6_3/mmc", "property": "point defect", "of": {"defect": "Ba on Cs's site"}, "method": {"name": "r²SCAN+rVV10 supercell at one k-point, searched from several starting structures in PBEsol, corrected for its size, and set against HSE06's band edges", "program": "VASP 6.6.1, with our DFT code for the band edges and the permittivity, and pydefect 0.10.1 for the correction"}, "notes": ["Charges from +1 to −1 were calculated, in a supercell of 54 atoms whose images lie 10.1 Å apart. There, at one mean-value k-point, away from Γ, VASP relaxed ten defect structures with PBEsol, and then, with r²SCAN+rVV10, the best at each charge that the defect held. A relaxation stops, often at its first step in the second functional, once it is predicted to gain under 4 meV more in the first or 8 meV in the second, and that gain is counted. One that runs out of steps may have up to 50 meV left. The size correction (after Kumagai and Oba) uses a static permittivity of 6.4 to 8.9 by axis.", "Only the nearest neighbours are listed, so longer bonds may be left out.", "The remaining notes are on the crystal's structure and ground state.", "The gap in r²SCAN+rVV10 is typically 20 to 30% too narrow, by our tests."], "caution": "Some of these results are doubtful; see the notes after them.", "structure": {"cell": {"a": 5.81, "c": 14.951}, "sites": [["Cs", "4f", "1/3", "2/3", 0.0877], ["Ni", "6h", 0.8337, 0.6674, 0.25], ["S", "4e", 0, 0, 0.1548], ["S", "4f", "1/3", "2/3", 0.6548]], "relaxed_in": "r²SCAN+rVV10", "starting_structure": "a calculated one from the Materials Project"}, "values": {"host_band_gap_eV": 2.38, "stable_charges": [1, 0], "further_charges_may_be_stable": true, "transition_levels": [{"charges": "+1/0", "above_valence_band_eV": null, "below_conduction_band_eV": null}], "formation_energy_with_fermi_level_at_valence_band_top_eV": {"+1": -0.07, "0": null}, "formation_energy_with_fermi_level_in_mid_gap_eV": 1.12, "growth_for_these_energies": {"favours_the_defect": "most", "chemical_potentials_from_elements_at_0_K_eV": {"Ba": -3.79, "Cs": -1.85}, "in_equilibrium_with": ["solid BaS from the Materials Project", "solid Ni₃S₂ from the Materials Project"]}, "unpaired_electrons": {"+1": 0, "0": 1}}, "ground_state": {"method": "r²SCAN+rVV10", "program": "our DFT code", "energy_above_hull_meV_per_atom": 0, "magnetic_order": "none"}, "notes_on_the_results": {"notes": ["Aligned by the mean electrostatic potential, HSE06's valence-band top lies 0.76 eV below r²SCAN+rVV10's, and its conduction-band bottom 0.53 eV above r²SCAN+rVV10's, whose gap is 1.09 eV with the supercell's settings. Unless it is said below, a deep level stays put while those edges move, so its depth changes by that edge's shift.", "It isn't known whether the defect can turn negative.", "At a charge of +1, it has 7 S at 3.37 to 3.87 Å and 6 Ni at 3.54 Å, where Cs had 7 S at 3.50 to 3.63 Å, 6 Ni at 3.79 Å and 3 Cs at 4.26 Å (of which 3 Cs are now 4.53 Å away), and lies 0.4 Å off the site. At a charge of 0 the defect has the localised electron. 45% of its orbital is on one Ni, with 15% in all on two S nearby. The Ni's 4 bonds to S, of 2.18 to 2.23 Å, lengthen by 0.07 Å.", "The following capture's numbers are only for information, and aren't settled, since the energy of one of its two charges isn't. At a charge of 0 the defect can capture a hole from the valence-band top, which frees 1.61 eV. The atoms then move, by 2.5 amu^½ Å in mass-weighted distance, and give 0.17 eV to phonons, so the emission peaks at 1.44 eV. By the forces that set off that motion, the phonons' mean energy is 31 meV, and so the Huang–Rhys factor is 5.7. That makes the band 0.17 eV wide at half its height in the cold, and 0.24 eV at 300 K. The two states' parabolas cross 3.0 eV up, which is the classical barrier to capture without light. Any error in HSE06's gap passes into these energies.", "At a charge of −1 the extra electrons spread widely from each of the search's usual starting structures that settled in PBEsol, whose conduction band lies too low. So four distorted starting structures were relaxed again at a k-point where that band lies 0.25 eV higher. None gave a settled structure with those electrons localised in the gap. A DX centre isn't ruled out.", "At a charge of 0 the electron is loosely trapped. In our tests such ones came out up to 1.1 eV deeper than in HSE06, so that charge's energy and levels aren't settled.", "These numbers aren't settled, and are only for information. With the Fermi level at the valence-band top, the formation energy came out at 1.55 eV at a charge of 0. A localised carrier's energy is from an orbital of the distorted cell without it, and moves with its band edge from r²SCAN to HSE06. Counted from the valence-band top, the runs put the level (+1/0) at 1.61 eV.", "With the Fermi level less than 0.07 eV above the valence-band top its energy is below zero, so it would form until it had pushed the Fermi level back.", "Another form of this crystal is 3 meV per atom lower, so this one may be unstable to a distortion that this supercell can't hold."], "on_the_method": {"known_error": "Twenty donors' levels were 0.15 eV from measured ones on average, but the seven deeper than 0.1 eV were 0.4 off and the worst 1.4; formation energies were 0.5 eV off for Schottky and Frenkel pairs, nearly all in halides, and a like calculation of neutral oxygen vacancies was 0.8 eV off."}}, "run_times": {"this_property": ["Our DFT code, r²SCAN single point, 2 runs (18 atoms): 14 s (32 k-points) and 19 s (147 k-points) on 4 vCPUs (AMD EPYC).", "Our DFT code, r²SCAN single point with band energies, 3 runs (18 atoms, 32 k-points): from 10 s (bands at 33 k-points) to 11 s (bands at 42 k-points) on 16 vCPUs (AMD EPYC), summing to 31 s.", "Our DFT code, HSE06 single point with band energies (18 atoms, 50 k-points, bands at 3 k-points): 3.4 min on 16 vCPUs (AMD EPYC).", "Our DFT code, r²SCAN single point with band energies (18 atoms, 50 k-points, bands at 4 k-points): 12 s on 4 vCPUs (AMD EPYC).", "Our DFT code, r²SCAN DFPT Γ-point phonons, permittivity and Born charges with their ground state (18 atoms, 81 k-points, further k-points of its own for the field's response): 85 s on 16 vCPUs (AMD EPYC).", "pydefect, finite-size charge corrections, 15 runs: 2 to 3 s each on 4 vCPUs (AMD EPYC), summing to 37 s.", "Its runs, timed or not, include those on the perfect crystal, and any on an element, but not those behind its hull of competing phases."]}}